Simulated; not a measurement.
{"formula": "Ca10Pt7Si3", "space_group": "P6_3/mcm", "property": "surface energy and work function", "of": {"face": "(0 0 0 1)", "termination": "half a plane of Ca, with 3 Pt at 1.35 Å beneath it as cut"}, "method": {"name": "r²SCAN on a slab", "program": "dft", "known_error": "In our r²SCAN tests, work functions were 0.2 eV too low on average and up to 0.7 (37 faces of 16 crystals), and five elements' mean surface energies within 21% of measurement; compounds' are untested."}, "notes": ["The surface stress is rough: in our test on one face of a metal, it went from 0.8 to 1.9 N/m with the mesh and the thickness.", "The cut leaves half of one plane on each side, and a face that ends in a whole plane can have very different values.", "The cut breaks 21.1 Ca–Ca (3.46 to 3.73 Å) and 18.1 Ca–Pt (2.98 to 3.12 Å) bonds per nm², for the two new faces together.", "The slab is bare and stoichiometric. A learned potential (PET-OMat) chose its cut and starting positions, from which r²SCAN relaxed it. A reconstruction may have been missed, and no other thickness was tried.", "The values leave out spin–orbit coupling."], "structure": {"cell": {"a": 8.754, "c": 13.852}, "sites": [["Ca", "4c", "1/3", "2/3", 0.25], ["Ca", "4d", "1/3", "2/3", 0], ["Ca", "12k", 0.2592, 0, 0.1071], ["Pt", "2a", 0, 0, 0.25], ["Pt", "12k", 0.4078, 0, 0.5977], ["Si", "6g", 0.7145, 0, 0.25]], "relaxed_in": "r²SCAN", "starting_structure": "a measured one from the Crystallography Open Database", "slab": {"atoms": 40, "thickness_A": 13.9, "surface_cell": {"a": 8.75, "b": 8.75, "gamma": 120.0}}}, "values": {"surface_energy_J_per_m2": 0.94, "work_function_eV": 2.83, "tensile_surface_stress_averaged_over_directions_N_per_m": 0.8, "outer_atoms_move_out_from_slab_middle_A": {"Ca": 0.14}}, "ground_state": {"method": "r²SCAN", "program": "dft", "energy_above_hull_meV_per_atom": 0, "magnetic_order": "none"}, "notes_on_the_results": {"notes": ["Another cut of this face gives 0.95 J/m², as the mean of its two sides."]}, "run_times": {"this_property": ["The learned potential PET-OMat, first guess at the structure, which DFT may not use (40 atoms): 12 s on 4 vCPUs (AMD EPYC).", "The learned potential PET-OMat, screening and relaxations of candidate slabs, 4 runs: from 70 s (at most 112 atoms, 1 face) to 6.5 min (at most 168 atoms, 9 faces) on 16 vCPUs, summing to 11 min.", "r²SCAN relaxation in a fixed cell, 5 runs (cell with vacuum): from 45 s (40 atoms, 25 k-points, 4 steps) to 9.2 min (80 atoms, 15 k-points, 5 steps) on 16 vCPUs (Intel Xeon), summing to 22 min.", "r²SCAN single point, 8 runs: from 34 s (40 atoms, 49 k-points, cell with vacuum) to 6.9 min (80 atoms, 28 k-points, cell with vacuum) on 16 vCPUs (Intel Xeon), summing to 25 min.", "Together these used 16 vCPU-hours.", "These runs were for 5 cuts of its faces together."]}}